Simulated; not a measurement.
{"formula": "Ni6Pt5Ga", "space_group": "Immm", "property": "electric field gradients and quadrupole couplings", "method": {"name": "r²SCAN", "program": "our DFT code", "known_error": "These runs use our DFT code's usual PAW data, as the ground state did."}, "notes": ["The gradients are for atoms at rest. Vzz is the tensor's principal value of largest size. A coupling is the size of eQVzz/h, for the isotope's tabulated quadrupole moment Q (Stone, IAEA, INDC(NDS)-0833, 2021). A site's number counts its element's sites in the structure's order.", "Spin–orbit coupling is left out, which can move the gradients at and beside Pt. In our tests it moved some heavy elements' by next to nothing, and Bi's in Bi₂Se₃ by over half.", "The gradients are those of the magnetic state, whose order, uneven filling of the orbitals or slight distortion can give a site a gradient or an asymmetry that the structure's symmetry forbids. Where it makes a site's atoms differ, the largest is given. An NQR line leaves out the hyperfine field of that order, which would split it.", "The remaining notes are on the crystal's structure and ground state.", "r²SCAN can give a metal moments that are too large, or that the real one lacks, and can choose the wrong order."], "caution": "Some of these results are doubtful; see the notes after them.", "values": {"sites": {"Ni1": {"Vzz_1e21_V_per_m2": -1.75, "asymmetry": 0.51, "isotope": "61Ni", "quadrupole_coupling_size_MHz": 6.87, "highest_NQR_line_MHz": 3.58}, "Ni2": {"Vzz_1e21_V_per_m2": -0.96, "asymmetry": 0.92, "isotope": "61Ni", "quadrupole_coupling_size_MHz": 3.77, "highest_NQR_line_MHz": 2.13}, "Pt1": {"Vzz_1e21_V_per_m2": 6.78, "asymmetry": 0.78, "Vzz_axis": "along b"}, "Pt2": {"Vzz_1e21_V_per_m2": 6.98, "asymmetry": 0.24, "Vzz_axis": "along b"}, "Pt3": {"Vzz_1e21_V_per_m2": -2.31, "asymmetry": 0.51, "Vzz_axis": "along a"}, "Ga": {"Vzz_1e21_V_per_m2": 5.17, "asymmetry": 0.14, "isotope": "69Ga", "quadrupole_coupling_size_MHz": 21.4, "highest_NQR_line_MHz": 10.7}}}, "structure": {"cell": {"a": 3.778, "b": 7.284, "c": 11.287}, "sites": [["Ni", "4g", 0, 0.2458, 0], ["Ni", "8l", 0, 0.2505, 0.3333], ["Pt", "2b", 0, 0.5, 0.5], ["Pt", "4i", 0, 0, 0.1688], ["Pt", "4j", 0.5, 0, 0.342], ["Ga", "2c", 0.5, 0.5, 0]], "relaxed_in": "r²SCAN", "starting_structure": "a calculated one from the Alexandria database"}, "ground_state": {"method": "r²SCAN", "program": "our DFT code", "energy_above_hull_meV_per_atom": 36, "magnetic_order": "ferromagnetic"}, "notes_on_the_results": {"notes": ["At Pt3, a coarser mesh of k-points changes the gradient by 12%.", "By Löwdin's projections in our DFT code, Pt1's d orbitals hold 8.99 electrons, and dxy + dx²−y² − (dxz + dyz)/2 − dz² is −0.06, with z along the axis of Vzz; Pt2's d orbitals hold 9.03 electrons, and dxy + dx²−y² − (dxz + dyz)/2 − dz² is −0.05, with z along the axis of Vzz; Pt3's d orbitals hold 9.05 electrons, and dxy + dx²−y² − (dxz + dyz)/2 − dz² is +0.02, with z along the axis of Vzz. These counts move charge from anions to cations, so they compare only between sites with like neighbours, and to about 0.03 electron. A positive imbalance makes Vzz more positive, but uneven p orbitals, which aren't counted, often outweigh it.", "The gradient at Pt1, Pt2 and Pt3 is what is left of large parts that cancel.", "The gradient at Ni1 and Ni2 is less sure than the known error says. In our repeats of gradients over 0.3 × 10²¹ V/m² that passed our other checks, our DFT code's and VASP's sizes differed by over a quarter at 17 of 48 sites of Ni, against 4% of the sites of most other elements.", "At Ni1, Ni2 and Ga, a coarser mesh of k-points may change the gradient by up to a quarter, or by 0.04 × 10²¹ V/m² where it is small.", "We haven't compared a gradient at Pt1, Pt2 and Pt3 with measurement, so the known error doesn't cover it.", "Where the asymmetry is near 1, Vzz's sign and axis say little."]}, "run_times": {"this_property": ["Our DFT code, r²SCAN single point with electric field gradients (12 atoms, 1,152 k-points, spin-polarised): 2.2 min on 16 vCPUs (Intel Xeon).", "Our DFT code, r²SCAN single point with electric field gradients on a coarser k-mesh as a check (12 atoms, 675 k-points, spin-polarised): 99 s on 16 vCPUs (Intel Xeon).", "Our DFT code, r²SCAN single point (12 atoms, 675 k-points, spin-polarised): 72 s on 16 vCPUs (AMD EPYC).", "Together these used 81 vCPU-minutes."]}}